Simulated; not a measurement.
{"formula": "ZnIn2SnO6", "space_group": "R3", "property": "orbital make-up of the electronic states", "method": {"name": "r²SCAN, with Löwdin's projections of the states", "program": "our DFT code", "known_error": "In our tests on 61 crystals, our DFT code and VASP agreed within 0.05 eV on a centre and 1 point on a share nine times in ten, but another choice of orbitals often changes a share by 10 to 60% of itself, and typically moves a centre by 0.1 eV, or by 0.3 for an early metal's d and 0.7 for a metal's p."}, "notes": ["Our DFT code projects the states on free atoms' orbitals, made orthogonal by Löwdin's method, and our own script averages over energy, so counts and shares are approximate.", "A shell's centre is the mean energy of the middle 80% of its filled states, over all its element's atoms, and its marks are the means around their 10% and 90% points. Its count includes its share of the bonds, so a formally empty shell has one too.", "What a shell has below the lowest energy that is counted, as in the 2s bands of N, O and F, is left out, so its count can be short.", "In our tests against measurement (in arXiv:1505.05245 and arXiv:2007.11150), r²SCAN put the d states of Zn and Cd 1.6 to 3.2 eV too high.", "Energies are from the valence-band top, and states are counted down to −12 eV, or −17 for Zn 3d, In 5s and Sn 5s. A shell may have gaps between its marks, so its centre is a mean and needn't be a level. Weight in a distant band can pull a mark far out, and the centre too.", "The shares of the highest filled and the lowest empty state are means over any states that are degenerate with them. Those within 0.3 eV can differ, since a flatter band nearby can outweigh that state.", "These states are calculated without spin–orbit coupling, which would split In 5p and Sn 5p.", "The remaining notes are on the crystal's structure and ground state.", "The gap of an oxide of Zn, Cd, In or tetravalent Sn in r²SCAN is often half the real one."], "caution": "Some of these results are doubtful; see the notes after them.", "values": {"filled_shells": {"Zn 3d": {"electrons_per_atom": 10.0, "centre_eV": -3.93, "lower_mark_eV": -4.8, "upper_mark_eV": -2.0}, "In 5s": {"electrons_per_atom": 0.6, "centre_eV": -4.68, "lower_mark_eV": -6.7, "upper_mark_eV": -2.7}, "In 5p": {"electrons_per_atom": 0.7, "centre_eV": -2.96, "lower_mark_eV": -4.9, "upper_mark_eV": -1.3}, "Sn 5s": {"electrons_per_atom": 0.6, "centre_eV": -6.05, "lower_mark_eV": -6.5, "upper_mark_eV": -3.5}, "Sn 5p": {"electrons_per_atom": 0.9, "centre_eV": -3.47, "lower_mark_eV": -5.1, "upper_mark_eV": -1.6}, "O 2p": {"electrons_per_atom": 5.0, "centre_eV": -2.08, "lower_mark_eV": -5.0, "upper_mark_eV": -0.3}}, "shares_within_0.3_eV_of_the_valence_band_top_percent": {"O 2p": 87, "Zn 3d": 10, "the rest": 3}, "shares_within_0.3_eV_of_the_conduction_band_bottom_percent": {"In 5s": 33, "Sn 5s": 14, "O 2p": 8, "In 5p": 2, "Sn 5p": 1, "the rest": 42}, "shares_of_the_highest_filled_state_percent": {"O 2p": 86, "Zn 3d": 12, "the rest": 2}, "shares_of_the_lowest_empty_state_percent": {"In 5s": 36, "Sn 5s": 15, "O 2p": 2, "the rest": 46}}, "structure": {"cell": {"a": 5.398, "c": 14.326}, "sites": [["Zn", "3a", 0, 0, 0], ["In", "3a", 0, 0, 0.2199], ["In", "3a", 0, 0, 0.7235], ["Sn", "3a", 0, 0, 0.5121], ["O", "9b", 0.012, 0.7118, 0.6112], ["O", "9b", 0.0198, 0.3137, 0.1135]], "relaxed_in": "r²SCAN", "starting_structure": "a calculated one from the Alexandria database"}, "ground_state": {"method": "r²SCAN", "program": "our DFT code", "energy_above_hull_meV_per_atom": 40, "magnetic_order": "none"}, "notes_on_the_results": {"notes": ["The rest of the states lies in shells that aren't named, such as most elements' outer s, or in no orbital, as between the atoms. At the conduction-band bottom it is so large that the named shells are a poor description. Most metals' empty p shells aren't projected on, so their neighbours' counts and shares take in part of that weight."]}, "run_times": {"this_property": ["Our DFT code, r²SCAN single point with density of states (10 atoms, 6×6×6 k-mesh, 13×13×13 k-mesh for the density of states): 18 s on 16 vCPUs (AMD EPYC)."]}}